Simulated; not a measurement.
{"formula": "Sr2PaVS6", "space_group": "P2_1/c", "property": "magnetic ground state among collinear orders", "method": {"name": "r²SCAN", "program": "dft", "known_error": "On insulators without a U in our tests, it told rightly whether a magnet has a net moment or is an antiferromagnet in 124 of 135, missed measured ordered moments by 0.4 μB on average, and gave an order to 9 of 22 that really have none. Its competing phases and elements may have used any of our builds. Put on one zero, their energies agreed within 0.13 meV per atom in nine of ten, but about one magnetic run in fifty ended in another state."}, "notes": ["The moments are spins alone, and a site's is that within a sphere whose radius is about 0.4 of its atom's shortest bond.", "The values with spin–orbit coupling rest on a further run, with no atom moved and the spins started along c. All the others leave it out.", "Few compounds of Pa have been made, so a missing competing phase is likelier than usual."], "caution": "Some of these results are doubtful; see the notes after them.", "values": {"magnetic_order": "ferromagnetic", "kind_of_order_is_decided_in_this_method": true, "net_moment_μB_per_formula_unit": 2.0, "magnetisation_T": 0.099, "site_moments_μB": {"Pa": 0.08, "V": 1.7}, "with_spin_orbit": {"sizes_of_spin_moments_μB": {"V": 1.7}, "net_spin_moment_μB_per_formula_unit": 2.0}, "without_it_on_the_same_k_points": {"sizes_of_spin_moments_μB": {"V": 1.7}, "net_spin_moment_μB_per_formula_unit": 2.0}, "list_of_orders": [{"order": "parallel spins", "energy_meV_per_magnetic_atom": 0}, {"order": "spins opposed in none of the V–V pairs at 6.77 Å, 1/4 at 6.91 Å and half at 7.14 Å", "energy_meV_per_magnetic_atom": 3.6}, {"order": "spins opposed in none of the V–V pairs at 6.77 Å, half at 6.91 Å and none at 7.14 Å", "energy_meV_per_magnetic_atom": 5.9}, {"order": "spins opposed in all of the V–V pairs at 6.77 Å, half at 6.91 Å and all at 7.14 Å", "energy_meV_per_magnetic_atom": 6.0}]}, "structure": {"cell": {"a": 6.775, "b": 7.142, "c": 11.822, "beta": 124.23}, "sites": [["Sr", "4e", 0.2754, 0.0732, 0.7529], ["Pa", "2a", 0, 0, 0], ["V", "2d", 0.5, 0, 0.5], ["S", "4e", 0.1704, 0.0182, 0.2607], ["S", "4e", 0.2528, 0.6907, 0.0464], ["S", "4e", 0.3572, 0.207, 0.0478]], "relaxed_in": "r²SCAN", "starting_structure": "a calculated one from the Alexandria database"}, "ground_state": {"method": "r²SCAN", "program": "dft", "energy_above_hull_meV_per_atom": 3}, "notes_on_the_results": {"notes": ["By their coarse meshes of k-points, the list's energies can be several meV off.", "This is the lowest state found from ten collinear starts. The list's distances and energies, per V, are from rougher runs with fewer k-points, on the structure relaxed from parallel spins. With the two compared states relaxed and with the full k-points, the best other state of short period (spins opposed in none of the pairs at 6.77 Å, all at 6.91 Å and none at 7.14 Å) lies 4.4 meV per V higher. An order that turns over less often, as with two layers up and two down, or unevenly, as with one spin in four, lies closer to parallel spins, at +3.6 meV per V with the full k-points, but isn't counted as the best other state. The list leaves out further states, from +6.5 up.", "Without a U, the gap in r²SCAN of a compound with moments on an open d shell can be several times too narrow."]}}